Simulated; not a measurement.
{"formula": "YTiMnSi2", "space_group": "I-4m2", "property": "magnetocrystalline anisotropy and orbital moments", "method": {"name": "r²SCAN with spin–orbit coupling, in the projected form, by second variation, summed by tetrahedra", "program": "dft", "known_error": "On 20 ferromagnetic metals in our tests, given their measured structures and orders, it had the measured easy direction for 16 and the anisotropy constant within a factor of two for 10, but another order can reverse its sign. r²SCAN has no unique form for spins that can tilt. On 60 random magnets with small cells, in the DFT code but with smearing, older PAW data and coarser k-meshes, the spin–orbit part in its multicollinear form, which we trust less, differed from the projected form's by a median of 21%, and had the other sign for 6. In the projected form, second variation came within 10% of self-consistent runs for 56 of the 58 of those that had both."}, "notes": ["The anisotropy field is 2K/M, the magnetic hardness is √(K/μ₀M²), and the bound on the energy product is for a coercivity as large as that field.", "The anisotropy is for 0 K, and includes the dipolar energy. We haven't tested the orbital moments against measurements.", "The remaining notes are on the crystal's structure and ground state.", "r²SCAN can give a metal moments that are too large, or that the real one lacks, and can choose the wrong order."], "structure": {"cell": {"a": 3.976, "c": 11.021}, "sites": [["Y", "2a", 0, 0, 0], ["Ti", "2c", 0, 0.5, 0.25], ["Mn", "2d", 0, 0.5, 0.75], ["Si", "4e", 0, 0, 0.3914]], "relaxed_in": "r²SCAN", "starting_structure": "a calculated one from the Alexandria database"}, "values": {"anisotropy_constant_MJ_per_m3": 0.18, "anisotropy_energy_meV_per_magnetic_atom": 0.096, "easy_axis": "c", "direction_is_clear_of_the_k_point_error": true, "anisotropy_field_T": 1.9, "magnetic_hardness_parameter": 2.05, "bound_on_the_energy_product_kJ_per_m3": 11, "spin_magnetisation_T": 0.23, "orbital_moments_μB": {"spins along c": {"Y": -0.001, "Ti": -0.017, "Mn": 0.016}, "spins along a": {"Y": -0.006, "Ti": -0.014, "Mn": 0.011}}}, "ground_state": {"method": "r²SCAN", "program": "dft", "energy_above_hull_meV_per_atom": 59, "magnetic_order": "ferrimagnetic"}, "notes_on_the_results": {"notes": ["Spin–orbit coupling is added to the collinear state by second variation. In r²SCAN the spin moments within atomic spheres are Y −0.10, Ti −0.72, Mn 3.02, Si −0.04 μB. The magnetic atoms are taken to be those of Mn.", "The easy axis is c. Spins at right angles to it, along a, cost 0.096 meV per magnetic atom more, so K = 0.177 MJ/m³, to within about 0.001 from the k-points and how they are summed.", "In meV per magnetic atom, the energy along a less that along c is made of +0.077 from spin–orbit coupling in second variation with smearing, +0.001 from removing the smearing and +0.018 from the dipolar fields between the atoms (without a sample's shape). Half the change in each element's spin–orbit energy is Y +0.021, Ti +0.005, Mn +0.051, Si +0.000. That splits what two elements cause together equally between them, and would add up to the first part if second order were exact.", "Orbital moments are means over a site's atoms, projected on orthogonalised (Löwdin) atomic orbitals, in second variation, and positive where parallel to the atom's spin.", "The dipolar part is summed over the spin density of the run without spin–orbit coupling. It leaves out each atom's field on itself, taking an atom to be all the points that lie nearest to it. With touching spheres as the atoms, it would be +0.021 meV per magnetic atom, in place of +0.018.", "In its projected form, r²SCAN sees the spin density only along the direction that is being tested, so a tilt of the spins away from that direction has no exchange field.", "The finest k-mesh has 4,096 points. The directions' energies are summed on it by tetrahedra, which have no smearing but converge more slowly with the k-mesh. The density, the spin and orbital moments and the elements' shares have a Gaussian smearing of 0.1 eV. The PAW data and the cutoff, of 528 eV, are the defaults of the DFT code."]}, "run_times": {"this_property": ["r²SCAN single point (5 atoms, 512 k-points, spin-polarised): 32 s on 4 vCPUs (Intel Xeon).", "NumPy and SciPy, dipolar sum over the spin density: 4 s on 4 vCPUs (Intel Xeon).", "r²SCAN single point with force-theorem magnetic anisotropy, continued from the converged state, 2 runs (5 atoms, 512 k-points, spin-polarised): 59 s and 3.3 min (4,096-point k-mesh for the non-self-consistent bands) on 4 vCPUs (Intel Xeon).", "Together these used 20 vCPU-minutes."]}}